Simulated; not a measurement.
{"formula": "YScS3", "space_group": "Pnma", "property": "infrared spectrum", "method": {"name": "r²SCAN, from the harmonic vibrations at Γ and the Born charges", "program": "dft", "known_error": "In our tests of r²SCAN on 200 measured infrared and Raman lines of 41 crystals, half of the frequencies were within 1.6% and nine in ten within 7%, soft ones worst, but no intensity was compared with a measurement."}, "notes": ["By symmetry, the optical modes are 7Ag + 5B1g + 7B2g + 5B3g, seen in Raman spectra alone; 9B1u + 7B2u + 9B3u, seen in infrared spectra alone; and 8Au, seen in neither.", "Only a few kinds of bond are examined in naming a mode's motion, so it may also stretch others.", "The lines are at their harmonic, transverse frequencies. Stability away from Γ wasn't calculated. Intensities are areas, averaged over directions and for a mole of the formula as it's written. A relative one has the largest as 100, and is null where symmetry forbids the line. Brackets give the direction of the field that is absorbed. Only the main shares of the kinetic energy are given.", "The remaining notes are on the crystal's structure and ground state.", "The gap in r²SCAN is typically 20 to 30% too narrow, by our tests."], "structure": {"cell": {"a": 7.006, "b": 9.522, "c": 6.385}, "sites": [["Y", "4c", 0.0998, 0.25, 0.4601], ["Sc", "4a", 0, 0, 0], ["S", "4c", 0.4518, 0.25, 0.6435], ["S", "8d", 0.1849, 0.5708, 0.6768]], "relaxed_in": "r²SCAN", "starting_structure": "a calculated one from the Materials Project"}, "values": {"infrared_active_lines": 25, "strongest_line_cm-1": 243, "its_intensity_km_per_mol": 754, "total_intensity_km_per_mol": 3818, "highest_polar_longitudinal_frequency_cm-1": 408, "lines": [{"frequency_cm-1": 31, "symmetry": "Au", "relative_intensity": null, "raman_active": false, "kinetic_energy": "Y 44%, S 43%"}, {"frequency_cm-1": 80, "symmetry": "B1g", "relative_intensity": null, "raman_active": true, "kinetic_energy": "Y 55%, S 45%"}, {"frequency_cm-1": 88, "symmetry": "B2g", "relative_intensity": null, "raman_active": true, "kinetic_energy": "Y 83%, S 17%"}, {"frequency_cm-1": 97, "symmetry": "B3g", "relative_intensity": null, "raman_active": true, "kinetic_energy": "Y 87%"}, {"frequency_cm-1": 101, "symmetry": "Ag", "relative_intensity": null, "raman_active": true, "kinetic_energy": "Y 81%, S 19%"}, {"frequency_cm-1": 102, "symmetry": "B3u (∥ a)", "relative_intensity": 0, "raman_active": false, "kinetic_energy": "Y 66%, S 18%, Sc 16%"}, {"frequency_cm-1": 106, "symmetry": "B1u (∥ c)", "relative_intensity": 0, "raman_active": false, "kinetic_energy": "Y 54%, S 28%, Sc 18%"}, {"frequency_cm-1": 110, "symmetry": "B2u (∥ b)", "relative_intensity": 10, "raman_active": false, "kinetic_energy": "Sc 50%, S 48%"}, {"frequency_cm-1": 116, "symmetry": "B2u (∥ b)", "relative_intensity": 8, "raman_active": false, "kinetic_energy": "Y 41%, Sc 34%, S 25%"}, {"frequency_cm-1": 120, "symmetry": "Au", "relative_intensity": null, "raman_active": false, "kinetic_energy": "Sc 53%, Y 28%, S 19%"}, {"frequency_cm-1": 126, "symmetry": "Ag", "relative_intensity": null, "raman_active": true, "kinetic_energy": "Y 77%, S 23%"}, {"frequency_cm-1": 131, "symmetry": "B1u (∥ c)", "relative_intensity": 13, "raman_active": false, "kinetic_energy": "Y 60%, Sc 21%, S 19%"}, {"frequency_cm-1": 143, "symmetry": "B3u (∥ a)", "relative_intensity": 0, "raman_active": false, "kinetic_energy": "Sc 47%, Y 32%, S 20%"}, {"frequency_cm-1": 143, "symmetry": "Au", "relative_intensity": null, "raman_active": false, "kinetic_energy": "Sc 70%, S 28%"}, {"frequency_cm-1": 150, "symmetry": "Au", "relative_intensity": null, "raman_active": false, "kinetic_energy": "S 72%, Y 21%"}, {"frequency_cm-1": 156, "symmetry": "B2g", "relative_intensity": null, "raman_active": true, "kinetic_energy": "Y 72%, S 28%"}, {"frequency_cm-1": 161, "symmetry": "B3u (∥ a)", "relative_intensity": 19, "raman_active": false, "kinetic_energy": "S 67%, Y 22%"}, {"frequency_cm-1": 173, "symmetry": "Ag", "relative_intensity": null, "raman_active": true, "kinetic_energy": "S 79%, Y 21%"}, {"frequency_cm-1": 175, "symmetry": "B1u (∥ c)", "relative_intensity": 42, "raman_active": false, "kinetic_energy": "S 70%, Sc 29%"}, {"frequency_cm-1": 176, "symmetry": "B3g", "relative_intensity": null, "raman_active": true, "kinetic_energy": "S 91%"}, {"frequency_cm-1": 179, "symmetry": "B1g", "relative_intensity": null, "raman_active": true, "kinetic_energy": "S 75%, Y 25%"}, {"frequency_cm-1": 179, "symmetry": "B2u (∥ b)", "relative_intensity": 37, "raman_active": false, "kinetic_energy": "Sc 52%, S 47%"}, {"frequency_cm-1": 183, "symmetry": "B3u (∥ a)", "relative_intensity": 5, "raman_active": false, "kinetic_energy": "S 91%"}, {"frequency_cm-1": 184, "symmetry": "B1u (∥ c)", "relative_intensity": 7, "raman_active": false, "kinetic_energy": "S 73%, Sc 22%"}, {"frequency_cm-1": 185, "symmetry": "Ag", "relative_intensity": null, "raman_active": true, "kinetic_energy": "S 92%"}, {"frequency_cm-1": 186, "symmetry": "B2g", "relative_intensity": null, "raman_active": true, "kinetic_energy": "S 80%, Y 20%"}, {"frequency_cm-1": 207, "symmetry": "Au", "relative_intensity": null, "raman_active": false, "kinetic_energy": "S 60%, Sc 39%"}, {"frequency_cm-1": 207, "symmetry": "B2g", "relative_intensity": null, "raman_active": true, "kinetic_energy": "S 86%"}, {"frequency_cm-1": 212, "symmetry": "B2u (∥ b)", "relative_intensity": 22, "raman_active": false, "kinetic_energy": "S 67%, Y 18%, Sc 15%"}, {"frequency_cm-1": 223, "symmetry": "B1u (∥ c)", "relative_intensity": 5, "raman_active": false, "kinetic_energy": "Sc 44%, S 38%, Y 18%"}, {"frequency_cm-1": 225, "symmetry": "B3u (∥ a)", "relative_intensity": 9, "raman_active": false, "kinetic_energy": "S 53%, Sc 29%, Y 18%"}, {"frequency_cm-1": 226, "symmetry": "B1g", "relative_intensity": null, "raman_active": true, "kinetic_energy": "S 88%"}, {"frequency_cm-1": 243, "symmetry": "B3u (∥ a)", "relative_intensity": 100, "raman_active": false, "kinetic_energy": "S 47%, Sc 43%", "motion": "stretches Sc–S"}, {"frequency_cm-1": 253, "symmetry": "Ag", "relative_intensity": null, "raman_active": true, "kinetic_energy": "S 98%"}, {"frequency_cm-1": 255, "symmetry": "B3g", "relative_intensity": null, "raman_active": true, "kinetic_energy": "S 96%"}, {"frequency_cm-1": 267, "symmetry": "B1u (∥ c)", "relative_intensity": 32, "raman_active": false, "kinetic_energy": "Sc 50%, S 40%", "motion": "stretches Sc–S"}, {"frequency_cm-1": 269, "symmetry": "B2u (∥ b)", "relative_intensity": 28, "raman_active": false, "kinetic_energy": "Sc 68%, S 32%", "motion": "stretches Sc–S"}, {"frequency_cm-1": 270, "symmetry": "B3g", "relative_intensity": null, "raman_active": true, "kinetic_energy": "S 100%", "motion": "stretches Sc–S"}, {"frequency_cm-1": 274, "symmetry": "B2g", "relative_intensity": null, "raman_active": true, "kinetic_energy": "S 94%"}, {"frequency_cm-1": 275, "symmetry": "Ag", "relative_intensity": null, "raman_active": true, "kinetic_energy": "S 89%"}, {"frequency_cm-1": 275, "symmetry": "Au", "relative_intensity": null, "raman_active": false, "kinetic_energy": "S 54%, Sc 44%", "motion": "stretches Sc–S"}, {"frequency_cm-1": 284, "symmetry": "B1g", "relative_intensity": null, "raman_active": true, "kinetic_energy": "S 99%", "motion": "stretches Sc–S"}, {"frequency_cm-1": 289, "symmetry": "Au", "relative_intensity": null, "raman_active": false, "kinetic_energy": "S 50%, Sc 49%", "motion": "stretches Sc–S"}, {"frequency_cm-1": 292, "symmetry": "B2u (∥ b)", "relative_intensity": 43, "raman_active": false, "kinetic_energy": "S 80%, Sc 20%", "motion": "stretches Sc–S"}, {"frequency_cm-1": 298, "symmetry": "Ag", "relative_intensity": null, "raman_active": true, "kinetic_energy": "S 100%", "motion": "stretches Sc–S"}, {"frequency_cm-1": 298, "symmetry": "B3u (∥ a)", "relative_intensity": 20, "raman_active": false, "kinetic_energy": "Sc 51%, S 39%", "motion": "stretches Sc–S"}, {"frequency_cm-1": 300, "symmetry": "B1u (∥ c)", "relative_intensity": 17, "raman_active": false, "kinetic_energy": "S 71%, Sc 24%"}, {"frequency_cm-1": 303, "symmetry": "B1u (∥ c)", "relative_intensity": 6, "raman_active": false, "kinetic_energy": "S 59%, Sc 37%", "motion": "stretches Sc–S"}, {"frequency_cm-1": 304, "symmetry": "B2g", "relative_intensity": null, "raman_active": true, "kinetic_energy": "S 96%"}, {"frequency_cm-1": 310, "symmetry": "B2u (∥ b)", "relative_intensity": 3, "raman_active": false, "kinetic_energy": "S 58%, Sc 41%", "motion": "stretches Sc–S"}, {"frequency_cm-1": 310, "symmetry": "B3u (∥ a)", "relative_intensity": 43, "raman_active": false, "kinetic_energy": "S 82%, Sc 18%", "motion": "stretches Sc–S"}, {"frequency_cm-1": 319, "symmetry": "Au", "relative_intensity": null, "raman_active": false, "kinetic_energy": "S 74%, Sc 26%", "motion": "stretches Sc–S"}, {"frequency_cm-1": 326, "symmetry": "B3u (∥ a)", "relative_intensity": 2, "raman_active": false, "kinetic_energy": "Sc 59%, S 40%", "motion": "stretches Sc–S"}, {"frequency_cm-1": 329, "symmetry": "B1g", "relative_intensity": null, "raman_active": true, "kinetic_energy": "S 93%", "motion": "stretches Sc–S"}, {"frequency_cm-1": 330, "symmetry": "B1u (∥ c)", "relative_intensity": 35, "raman_active": false, "kinetic_energy": "S 60%, Sc 35%", "motion": "stretches Sc–S"}, {"frequency_cm-1": 354, "symmetry": "B2g", "relative_intensity": null, "raman_active": true, "kinetic_energy": "S 100%", "motion": "stretches Sc–S"}, {"frequency_cm-1": 359, "symmetry": "B3g", "relative_intensity": null, "raman_active": true, "kinetic_energy": "S 100%", "motion": "stretches Sc–S"}]}, "ground_state": {"method": "r²SCAN", "program": "dft", "energy_above_hull_meV_per_atom": 11, "magnetic_order": "none"}, "notes_on_the_results": {"notes": ["The Born charges, as means over directions and each element's atoms, are 3.96 for Y, 4.18 for Sc and −2.71 for S. A line's dipole needn't follow from the mean Born charges, since their principal values run from −3.69 to −1.72 for S."]}, "run_times": {"this_property": ["r²SCAN DFPT Γ-point phonons, permittivity and Born charges with their ground state (20 atoms, 36 k-points, further k-points of its own for the field's response): 54 s on 16 vCPUs (AMD EPYC)."]}}